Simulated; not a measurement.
{"formula": "SrTiF6·2H2O", "space_group": "P2_1/c", "property": "orbital make-up of the electronic states", "method": {"name": "r²SCAN, with Löwdin's projections of the states", "program": "our DFT code", "known_error": "In our tests on 61 crystals, our DFT code and VASP agreed within 0.05 eV on a centre and 1 point on a share nine times in ten, but another choice of orbitals often changes a share by 10 to 60% of itself, and typically moves a centre by 0.1 eV, or by 0.3 for an early metal's d and 0.7 for a metal's p."}, "notes": ["Our DFT code projects the states on free atoms' orbitals, made orthogonal by Löwdin's method, and our own script averages over energy, so counts and shares are approximate.", "A shell's centre is the mean energy of the middle 80% of its filled states, over all its element's atoms, and its marks are the means around their 10% and 90% points. Its count includes its share of the bonds, so a formally empty shell has one too.", "What a shell has below the lowest energy that is counted, as in the 2s bands of N, O and F, is left out, so its count can be short.", "Energies are from the valence-band top, and states are counted down to −12 eV. A shell may have gaps between its marks, so its centre is a mean and needn't be a level. Weight in a distant band can pull a mark far out, and the centre too.", "The shares of the highest filled and the lowest empty state are means over any states that are degenerate with them. Those within 0.3 eV can differ, since a flatter band nearby can outweigh that state.", "The rest of the states lies in shells that aren't named, such as most elements' outer s, or in no orbital, as between the atoms. Most metals' empty p shells aren't projected on, so their neighbours' counts and shares take in part of that weight.", "The empty d shell of Sr is projected on for the shares, and not for the counts.", "The d shell of Sr is wide enough to take in part of the neighbours' states, so its weight in the filled states can be too high.", "The remaining notes are on the crystal's structure and ground state.", "In a wide-gap oxide of Ti, V, Nb, Ta, Mo or W, the gap in r²SCAN is typically 0 to 15% below the measured edge of absorption, by our tests."], "structure": {"cell": {"a": 5.995, "b": 9.722, "c": 11.748, "beta": 110.55}, "sites": [["Sr", "4e", 0.2247, 0.1821, 0.0496], ["Ti", "4e", 0.1368, 0.5361, 0.23], ["O", "4e", 0.2047, 0.5852, 0.5906], ["O", "4e", 0.4411, 0.7003, 0.0127], ["H", "4e", 0.226, 0.6018, 0.6753], ["H", "4e", 0.3115, 0.6493, 0.571], ["H", "4e", 0.3245, 0.6509, 0.9456], ["H", "4e", 0.4737, 0.642, 0.0832], ["F", "4e", 0.002, 0.6555, 0.3137], ["F", "4e", 0.0084, 0.6385, 0.0886], ["F", "4e", 0.1443, 0.5673, 0.8131], ["F", "4e", 0.2741, 0.0585, 0.8776], ["F", "4e", 0.2767, 0.0898, 0.6565], ["F", "4e", 0.4128, 0.6474, 0.2689]], "relaxed_in": "r²SCAN", "starting_structure": "a calculated one from the Materials Project"}, "values": {"filled_shells": {"Ti 3d": {"electrons_per_atom": 1.7, "centre_eV": -3.14, "lower_mark_eV": -3.6, "upper_mark_eV": -2.5}, "O 2p": {"electrons_per_atom": 5.0, "centre_eV": -2.39, "lower_mark_eV": -5.9, "upper_mark_eV": -0.1}, "H 1s": {"electrons_per_atom": 0.3, "centre_eV": -5.53, "lower_mark_eV": -6.0, "upper_mark_eV": -2.7}, "F 2p": {"electrons_per_atom": 5.6, "centre_eV": -1.94, "lower_mark_eV": -3.3, "upper_mark_eV": -0.9}}, "shares_within_0.3_eV_of_the_valence_band_top_percent": {"O 2p": 87, "F 2p": 10, "Sr 4d": 1, "the rest": 1}, "shares_within_0.3_eV_of_the_conduction_band_bottom_percent": {"Ti 3d": 82, "F 2p": 15, "Sr 4d": 1, "the rest": 2}, "shares_of_the_highest_filled_state_percent": {"O 2p": 92, "F 2p": 6, "Sr 4d": 1, "the rest": 2}, "shares_of_the_lowest_empty_state_percent": {"Ti 3d": 82, "F 2p": 13, "Sr 4d": 1, "H 1s": 1, "the rest": 2}}, "ground_state": {"method": "r²SCAN", "program": "our DFT code", "energy_above_hull_meV_per_atom": 0, "magnetic_order": "none"}, "run_times": {"this_property": ["Our DFT code, r²SCAN single point with density of states, 2 runs (56 atoms, 45 k-points, 300-point k-mesh for the density of states): 2.2 to 2.5 min each on 16 vCPUs (AMD EPYC).", "Of these, the runs added for the analysis of the shells (methods run: r²SCAN) used 36 vCPU-minutes.", "Of these, the runs added for the analysis of the band edges (methods run: r²SCAN) used 41 vCPU-minutes.", "A calculation may also rest on runs that weren't added for it."]}}